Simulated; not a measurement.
{"property": "capture of carriers at a defect's level", "host": "wurtzite AlN", "formula": "AlN", "space_group": "P6_3mc", "defect": "Ca on a site of Al next to Si on a site of Al", "symbol": "Ca_Al–Si_Al", "level": "(+2/+1)", "series": ["Capture at the levels of Ca_Al–Si_Al in wurtzite AlN", "Capture at the (+2/+1) level of Ca_Al in wurtzite AlN, alone and with a neighbouring defect", "Capture at the (+2/+1) level of Si_Al in wurtzite AlN, alone and with a neighbouring defect"], "method": "Every value is calculated by DFT, and not measured, in our plane-wave PAW DFT code. Each is under its method's name: the screened hybrid HSE06; DD-r²SCAN, which is r²SCAN with a share of 1/ε∞ = 0.236 of unscreened exact exchange; the middle-range hybrid HISS; or plain r²SCAN, whose gap is too narrow. The cell has 160 sites, on r²SCAN's lattice, with one mean-value k-point and smooth cutoffs centred on 480 eV (HSE06 and HISS) and 510 eV (DD-r²SCAN and r²SCAN). Each charge's start came from a search of many sites, shapes and spins in r²SCAN and HSE06, on an earlier build. HSE06 relaxed those starts. To find two states that a downhill path joins, one charge's structure is then given the other charge and relaxed. Each method relaxed both states at those spins, and followed each along the line through the minima, with closed shells kept unpolarised. Lower electronic states were searched for at both minima's structures, and not at the other points. The points take a looser SCF tolerance than the default, which moved a test's energy by under 0.2 meV. Where the carrier leaves its orbital on the defect, the difference of the two curves is extended as a straight line. Levels have Kumagai and Oba's correction (Phys. Rev. B 89, 195205), and count from that method's own band edges. The ions beyond the cell are added, as a second vibration that a point charge displaces, to the relaxation energies, Huang–Rhys factors, light, barriers and cross-sections. Cross-sections follow Alkauskas, Yan and Van de Walle (Phys. Rev. B 90, 075202), on each method's anharmonic curves. All take HSE06's electron–phonon coupling with the bands within 26 meV of the edge, uncorrected for the cell's charge, and a point charge's Sommerfeld factor at HSE06's harmonic mean mass. That analysis is by our own code. There is no spin–orbit coupling, dispersion term, vibrational entropy or narrowing of the gap by vibrations.", "lab_check": {"result": "This kind missed most of the marks that were set before it was compared with measurements. Only its levels passed. The figures are HSE06's, mostly for Si, Ge and GaN, and no gate oxide or silicon nitride was checked.", "levels": "Passed in HSE06 and DD-r²SCAN, and missed in the other two. 55 of 57 were found, and missed by 0.13 eV on average (10% of the gap), and by up to 0.67. DD-r²SCAN's missed by 0.13, HISS's by 0.18 and r²SCAN's by 0.28. Differences within a host missed by 0.14 eV, which is 90% of their mean size, though those over 0.2 eV had the right sign in 93% of pairs. The only three in oxides (Ga₂O₃ and ZnO) were all about 0.4 eV too shallow (34 to 71% of their depth). HSE06's gaps of GaN and AlN are 8% too narrow, and the other hybrids' 5 to 16% too wide. Oxides' gaps may be further off.", "relaxation_energies": "Missed. 20 were too large by 0.17 eV on average (53% of the measured mean), as an offset and not a factor, and the other hybrids' were larger still. In GaN about 0.07 eV of that comes from how the measured ones are defined. Changes within a host were good to 28%, and those over 0.1 eV had the right sign in 96% of pairs. Ten phonon energies were 37% too low, largely as they leave out the ions beyond the cell.", "light": "Missed. All 16 energies were too low, by 0.45 eV on average (17%; DD-r²SCAN's missed by 12% and HISS's by 11%) and by up to 1.3 in ZnO, though changes over 0.2 eV within a host all had the right sign. Ten widths in GaN were within 11% on average, but their order was unreliable.", "cross_sections": "Missed badly. 30 of 44 got a value. The 16 that release under three times their relaxation energy were off by a median factor of 10, and by up to 10⁵. The other 14 were off by a median factor of about 6,000, and by up to 10¹⁰ or more, nearly all too low, as were all 7 at attractive centres.", "barriers": "Missed. The cross-sections' own had a value for only 11, which missed by 0.02 eV on average, or as much as their size. Of the 16 classical barriers on the curves, 8 were under 0.1 eV, and the rest were 0.12 to 2.3 eV. So a high barrier or a small cross-section here doesn't show that the real capture is slow."}, "known_error": "A random sample, of 69 levels of 25 defects, was repeated in HSE06 in a cell about twice as large, at one k-point. In gaps over 2 eV the levels moved by 0.3% of the gap on average, the relaxation energies by 1.5% of their mean and the barriers by 5% of theirs. In narrower gaps those were 1.3%, 7% and 27%, the last mostly in a few cases. Cross-sections typically moved under twofold, but at worst by over 10⁵ (in Ge). By the later, fuller set of those repeats, about one in nine distances between the minima, and one in seven Huang–Rhys factors, moved by 10% or more. Searching 26 crossings in all coordinates changed their barriers by about 20% of their mean, and lowered 5 by over 0.1 eV. In a small cell, VASP's HSE06 repeated 172 sums of the two relaxation energies to 0.3% of their mean in the wider gaps, and to 0.5% in the narrower. In one more it ended in another electronic state, and was 55% higher. A barrier that rests on an extended curve is rough. Searching 61 defects again, with three times the random moves, found a lower state at 7 of their 183 stable charges (4%).", "definitions": "Q is the mass-weighted distance along the straight line from the higher charge's minimum (x = 0) to the lower's (x = 1). A charge's relaxation energy is its energy at the other's structure above its own minimum. Its phonon energy is from the cell's curvature along Q about that minimum, and its Huang–Rhys factor counts the phonons in its relaxation. A barrier on the curves is the least classical energy at which the two states meet, with the carrier at its band's edge. Tunnelling or a crossing off the line can make a real activation energy far lower, and a repulsive centre's field adds to it. Marcus's is (released − λ)²/4λ, for the mean relaxation energy λ, where the two are within twofold. A capture is inverted if it releases more than the final charge's relaxation energy. Light's energies are vertical ones, between the level and that band's edge. They're given where they lie in the gap and both charges keep the carrier on the defect, and don't show that it glows. A width is at half height, for a Gaussian. It takes one vibration along the line for all those in the cell, and so is narrower than they would give wherever soft and stiff ones both take part. A cross-section is for direct capture by many phonons alone, into one final structure, and is the coefficient over √(3kT/m), with the density-of-states mass. It leaves out capture through excited or hydrogen-like states, other vibrations, Auger capture and light, so a real one can be far larger. The carrier is taken to be in its band, though many oxides trap holes by themselves. A host's atom between the sites, with an empty site beside it, has sometimes just swung aside by about 1 Å, with its bonds whole. A small v is a vacancy.", "notes_with_values_in_HSE06_unless_they_name_another_method": ["Some of these results are doubtful; see the notes after them."], "band_gap_eV": {"HSE06": 5.59, "DD-r²SCAN": 6.65, "HISS": 6.62, "r²SCAN": 4.91}, "level_above_valence_band_eV": {"HSE06": 0.04, "DD-r²SCAN": 0.57, "HISS": 0.48, "r²SCAN": -0.4}, "distance_between_the_minima_u½Å": {"HSE06": 1.42, "DD-r²SCAN": 1.45, "HISS": 1.46, "r²SCAN": 1.15}, "longest_move_of_an_atom_Å": {"HSE06": 0.15, "DD-r²SCAN": 0.14, "HISS": 0.14, "r²SCAN": 0.12}, "part_of_each_relaxation_energy_from_ions_beyond_the_cell_eV": 0.2, "states": [{"charge": 2, "net_spin_μB": 2, "structure_in_HSE06": "One Ca lies on a 4-fold site of Al, with 5 N at 2.21 to 2.82 Å. One Si lies on a 4-fold site of Al, with 4 N at 1.72 to 1.80 Å. Those two atoms are 3.24 Å apart.", "relaxation_is_a_rough_one_from_an_extended_curve_in": "r²SCAN", "relaxation_energy_eV": {"HSE06": 0.65, "DD-r²SCAN": 0.83, "HISS": 0.9, "r²SCAN": 0.4}, "phonon_energy_meV": {"HSE06": 48, "DD-r²SCAN": 50, "HISS": 52, "r²SCAN": 42}, "Huang_Rhys_factor": {"HSE06": 11.0, "DD-r²SCAN": 14.0, "HISS": 15.0, "r²SCAN": 6.6}}, {"charge": 1, "net_spin_μB": 1, "structure_in_HSE06": "One Ca lies on a 4-fold site of Al, with 5 N at 2.17 to 2.88 Å. One Si lies on a 4-fold site of Al, with 4 N at 1.72 to 1.79 Å. Those two atoms are 3.24 Å apart.", "relaxation_energy_eV": {"HSE06": 0.73, "DD-r²SCAN": 0.87, "HISS": 0.94, "r²SCAN": 0.48}, "phonon_energy_meV": {"HSE06": 51, "DD-r²SCAN": 53, "HISS": 55, "r²SCAN": 47}, "Huang_Rhys_factor": {"HSE06": 12.0, "DD-r²SCAN": 14.0, "HISS": 15.0, "r²SCAN": 7.7}}], "electron_capture": {"reaction": "Ca_Al–Si_Al(+2) + e⁻ → Ca_Al–Si_Al(+1)", "centre": "attractive", "energy_released_eV": {"HSE06": 5.55, "DD-r²SCAN": 6.08, "HISS": 6.14, "r²SCAN": 5.31}, "barrier_rests_on_an_extended_curve_in": "HSE06, DD-r²SCAN, HISS and r²SCAN", "barrier_on_the_curves_eV": {"HSE06": "over 2.5", "DD-r²SCAN": "over 2.5", "HISS": "over 2.5", "r²SCAN": "over 2.5"}, "Marcus's_barrier_eV": {"HSE06": "over 2.5", "DD-r²SCAN": "over 2.5", "HISS": "over 2.5", "r²SCAN": "over 2.5"}, "emitted_light_eV": {"HSE06": 4.82, "DD-r²SCAN": 5.2, "HISS": 5.2, "r²SCAN": 4.83}, "its_width_at_0_K_eV": {"DD-r²SCAN": 0.55, "HISS": 0.58, "r²SCAN": 0.42}, "doubts_on_the_cross_section": "In HSE06 the capture releases over three times its relaxation energy, where one vibration gives far too little, and other routes usually take over. The coupling along the line is very weak, as it is where symmetry forbids it, so other vibrations, or a band just past the edge, may carry the capture. The coupling was taken at a minimum beyond the stretch over which the curves follow one orbital, so it may be another orbital's. An attractive centre often captures much faster through its hydrogen-like states.", "direct_multiphonon_cross_section_at_300_K_cm²": {"HSE06": "under 1e-24", "DD-r²SCAN": "under 1e-24", "HISS": "under 1e-24", "r²SCAN": "under 1e-24"}, "in_HSE06": {"coupling_eV_per_u½Å": 0.0016, "coupling_taken_at": "Ca_Al–Si_Al(+2)", "Sommerfeld_factor_at_300_K": 22.0}}, "hole_capture": {"reaction": "Ca_Al–Si_Al(+1) + h⁺ → Ca_Al–Si_Al(+2)", "centre": "repulsive", "energy_released_eV": {"HSE06": 0.04, "DD-r²SCAN": 0.57, "HISS": 0.48, "r²SCAN": -0.4}, "barrier_on_the_curves_eV": {"DD-r²SCAN": 0.02, "HISS": 0.05}, "Marcus's_barrier_eV": {"HSE06": 0.15, "DD-r²SCAN": 0.02, "HISS": 0.05, "r²SCAN": 0.41}, "absorbed_light_that_frees_the_carrier_eV": {"HSE06": 0.77, "DD-r²SCAN": 1.44, "HISS": 1.41, "r²SCAN": 0.08}, "doubts_on_the_cross_section": "The coupling was taken at a minimum beyond the stretch over which the curves follow one orbital, so it may be another orbital's.", "direct_multiphonon_cross_section_at_300_K_cm²": {"HSE06": 2.2e-20, "DD-r²SCAN": 7.5e-18, "HISS": 2.6e-18}, "its_range_among_the_hybrids_in_decades": 2.5, "in_HSE06": {"coupling_eV_per_u½Å": 0.05, "coupling_taken_at": "Ca_Al–Si_Al(+2)", "Sommerfeld_factor_at_300_K": 0.0011, "coefficient_at_300_K_cm³_per_s": 2.1e-13, "cross_section_cm²": {"150 K": 2.8e-22, "450 K": 2.1e-19}, "its_activation_energy_near_300_K_eV": 0.16}}, "agreement_between_methods": {"the_level_lies": {"in the gap's lower half": "HSE06, DD-r²SCAN and HISS", "outside the gap": "r²SCAN"}, "the_lower_barrier_on_the_curves_is": {"the hole's": "HSE06, DD-r²SCAN, HISS and r²SCAN"}, "the_electron's_capture_is": {"inverted": "HSE06, DD-r²SCAN, HISS and r²SCAN"}, "the_hole's_capture_is": {"not inverted": "HSE06, DD-r²SCAN, HISS and r²SCAN"}, "range_of_λ_among_the_hybrids_as_percent_of_its_mean": 28}, "atoms_in_HSE06": {"orbital_that_takes_the_carrier": "By Löwdin's projections at x = 0.5 and one k-point, which can make like atoms differ, it has 61% on N7 (mostly p), 5% on N10 (mostly p), 6% on N9 (mostly p) and 5% on Ca1 (mostly d), and 4% on the half of the atoms that is furthest from the defect.", "bonds_and_near_distances_that_change_most_Å_from_+2_to_+1": ["Al1–N7 1.939 → 1.844", "Al3–N7 1.911 → 1.833", "N7–Al2 1.897 → 1.820", "N8–Ca1 2.817 → 2.877", "N7–Ca1 2.229 → 2.171", "Al2–N4 1.920 → 1.967"], "columns": "atom | place at x = 0, in Å from the defect's middle | move to x = 1, in Å | moments at x = 0 and 1, in μB | Bader charges likewise", "nearest_atoms": ["Ca1 | -0.79 -1.42 -0.08 | -0.07 0.04 0.04 | 0.14 0.07 | 1.47 1.45", "Si1 | 0.79 1.42 0.08 | 0.01 -0.01 -0.01 | 0.00 0.00 | 3.13 3.13", "N1 | -0.67 0.74 -0.55 | 0.00 0.03 -0.01 | 0.01 0.01 | -2.37 -2.38", "N2 | 0.83 3.09 -0.48 | 0.01 0.00 0.00 | 0.00 0.00 | -2.46 -2.46", "N3 | 0.79 1.36 1.86 | 0.00 0.00 0.00 | 0.00 0.00 | -2.46 -2.46", "N4 | 2.24 0.52 -0.48 | 0.01 0.00 0.00 | 0.00 0.00 | -2.46 -2.46", "N5 | -2.66 -2.45 -0.65 | -0.02 -0.01 -0.01 | 0.65 0.65 | -1.79 -1.79", "N6 | -0.76 -1.35 2.14 | -0.01 0.01 0.05 | 0.01 0.00 | -2.38 -2.39", "N7 | 1.11 -2.43 -0.65 | -0.12 0.06 0.05 | 0.65 0.01 | -1.79 -2.38", "N8 | -0.77 -1.34 -2.89 | -0.01 0.00 -0.02 | 0.02 0.01 | -2.46 -2.47", "Al1 | 0.84 -2.27 -2.56 | 0.00 0.00 0.13 | 0.02 0.00 | 2.48 2.48", "Al2 | 2.43 -1.30 0.12 | -0.07 -0.07 -0.04 | 0.02 0.00 | 2.48 2.48", "Al3 | 0.83 -4.16 0.11 | 0.01 0.09 -0.04 | 0.02 0.00 | 2.48 2.48", "N9 | 2.37 -4.96 -0.53 | 0.00 -0.02 0.01 | 0.05 0.00 | -2.44 -2.48", "N10 | 3.90 -2.22 -0.53 | 0.02 0.00 0.01 | 0.06 0.01 | -2.44 -2.48", "N11 | 0.81 -2.25 4.50 | 0.01 0.00 0.00 | 0.00 0.00 | -2.48 -2.48"]}, "curves_in_HSE06": {"columns": "x | Q in u½Å | the cell's energy in eV above its own minimum, of Ca_Al–Si_Al(+2) | of Ca_Al–Si_Al(+1). Brackets mark a point that the curve leaves out, as one charge's electrons are changing their state there or before it, and a dash one that wasn't obtained.", "points": ["-2.23 | -3.17 | 2.577 | –", "-1.61 | -2.29 | 1.388 | –", "-1.05 | -1.49 | 0.594 | –", "-0.51 | -0.72 | 0.140 | (0.870)", "0.00 | 0.00 | 0.000 | (0.532)", "0.25 | 0.36 | 0.035 | 0.327", "0.50 | 0.71 | 0.137 | 0.151", "0.75 | 1.07 | 0.298 | 0.039", "1.00 | 1.42 | (0.450) | 0.000", "1.48 | 2.10 | (0.652) | 0.148", "1.96 | 2.78 | (1.112) | 0.607", "2.45 | 3.48 | – | 1.405", "2.95 | 4.20 | – | 2.604"]}, "host_crystal": {"primitive_cell_Å": ["3.1071 0.0000 0.0000", "-1.5536 2.6908 0.0000", "0.0000 0.0000 4.9789"], "supercell_matrix": [[-4, 0, 0], [1, -2, 2], [2, 5, 0]], "nearest_image_Å": 12.4, "means_over_directions_in_r²SCAN": {"optical_permittivity": 4.24, "static_permittivity": 8.23, "mean_longitudinal_optical_phonon_meV": 113}, "masses_of_one_band_and_valley_in_HSE06": {"electron": {"density_of_states": 0.3, "harmonic_mean": 0.3}, "hole": {"density_of_states": 1.6, "harmonic_mean": 0.64}}}, "notes_on_the_results": {"notes_with_values_in_HSE06_unless_they_name_another_method": ["In the search for starts Ca_Al–Si_Al(+2) had another spin within 0.1 eV, so its spin is undecided.", "In the search for starts this pair at +2 lay above its separated parts at every Fermi level, so there it isn't bound, and would last only while they can't move.", "In HSE06 the carrier changes its orbital on the defect between the minima. The curves keep to one orbital, so barriers beyond that change are less sure.", "In r²SCAN the level lies outside the gap, so one of the two charges would give up its carrier to a band."]}, "run_times": ["HSE06 relaxation and search for lower electronic states in our DFT code, 3 runs (160 atoms): 20 to 32 s each on one H100.", "HSE06 in our DFT code: both charges' relaxations, the points of both curves, and the searches for lower electronic states (160 atoms): 189 s on one H100.", "HSE06 relaxation of the perfect supercell, and band edges in the primitive cell, in our DFT code (160 atoms): 16 s on one H200.", "HSE06 electron–phonon couplings with the band edges in our DFT code (160 atoms): 118 s on one H100.", "DD-r²SCAN in our DFT code: both charges' relaxations, the points of both curves, and the searches for lower electronic states (160 atoms): 167 s on one H100.", "DD-r²SCAN relaxation of the perfect supercell, and band edges in the primitive cell, in our DFT code (160 atoms): 17 s on one H200.", "HISS in our DFT code: both charges' relaxations, the points of both curves, and the searches for lower electronic states (160 atoms): 203 s on one H100.", "HISS relaxation of the perfect supercell, and band edges in the primitive cell, in our DFT code (160 atoms): 34 s on one H200.", "r²SCAN in our DFT code: both charges' relaxations, the points of both curves, and the searches for lower electronic states (160 atoms): 648 s on 32 vCPUs (AMD EPYC 9755).", "r²SCAN relaxation of the perfect supercell, and band edges in the primitive cell, in our DFT code (160 atoms): 12 s on one H200."]}